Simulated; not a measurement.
{"formula": "RbAgInF6", "space_group": "C2", "property": "effective masses", "method": {"name": "r²SCAN without spin–orbit coupling or phonons, as the bare bands' conductivity masses, averaged over each edge's carriers at 300 K", "program": "The DFT code and BoltzTraP2 26.3.1"}, "notes": ["A carrier's mass is the harmonic mean over directions.", "The distance to the next band is the least at one k-point, among the states within 0.1 eV of the edge.", "A density-of-states mass is that of one band with both spins which would hold as many carriers.", "Spin–orbit coupling on its heavy atoms can change the masses markedly.", "The moments are held in their order, which a real crystal may have lost at 300 K. Another order, even of nearly the same energy, can halve or double a heavy mass.", "Values are capped at 50 mₑ. A heavier mass is only rough, and the interpolation's noise can make it far too light.", "Coordinates of k are in the reciprocal axes of the conventional cell.", "The remaining notes are on the crystal's structure and ground state.", "r²SCAN can choose the wrong magnetic order, or give one to a crystal that really has none."], "caution": "Some of these results are doubtful; see the notes after them.", "structure": {"cell": {"a": 5.975, "b": 9.748, "c": 5.936, "beta": 92.03}, "sites": [["Rb", "2a", 0, 0, 0], ["Ag", "2b", 0, 0.6747, 0.5], ["In", "2b", 0, 0.336, 0.5], ["F", "4c", 0.1312, 0.5054, 0.6857], ["F", "4c", 0.1574, 0.2049, 0.7199], ["F", "4c", 0.1967, 0.8259, 0.6751]], "relaxed_in": "r²SCAN", "starting_structure": "a calculated one from the Alexandria database"}, "values": {"electron_mass_mₑ": 27, "electron_masses_by_direction_mₑ": {"along b": 19, "at 18° from the normal to the bc plane": 22, "at 18° from c": "over 50"}, "electron_density_of_states_mass_mₑ": 9.5, "effective_density_of_conduction_states_at_300_K_per_cm3": 7.3e+20, "conduction_bottom_at": "zone-boundary point k = (0, 1, 0.5)", "distance_to_the_next_conduction_band_of_its_spin_eV": 3.2, "distance_to_the_conduction_bottom_of_the_other_spin_eV": 3.12, "hole_mass_mₑ": 15, "hole_masses_by_direction_mₑ": {"at 3° from a": 5.9, "along b": "over 50", "at 3° from the normal to the ab plane": "over 50"}, "hole_density_of_states_mass_mₑ": 9.7, "effective_density_of_valence_states_at_300_K_per_cm3": 7.6e+20, "valence_top_at": "zone-boundary point k = (0, 0, 0.5)", "distance_to_the_next_valence_band_of_its_spin_eV": 1.01, "distance_to_the_valence_top_of_the_other_spin_eV": 0.29}, "ground_state": {"method": "r²SCAN", "program": "dft", "energy_above_hull_meV_per_atom": 61, "magnetic_order": "ferromagnetic", "kind_of_order_is_decided_in_this_method": false}, "notes_on_the_results": {"notes": ["Electrons, whose edge lies at the zone-boundary point k = (0, 1, 0.5): 19.1 mₑ along b, 22.5 at 18° from the normal to the bc plane and 75 at 18° from c, with a harmonic mean of 27.2. Their density-of-states mass, that of one band with both spins which would hold as many carriers as all their valleys do, is 9.47 mₑ. At the edge's own wavevector, the next band of its spin lies 5.00 eV higher. Among the states within 0.1 eV of the edge, that vertical distance falls to about 3.20 eV. The other spin's edge lies about 3.12 eV higher.", "Holes, whose edge lies at the zone-boundary point k = (0, 0, 0.5): 5.86 mₑ at 3° from a, 61 along b and 150 at 3° from the normal to the ab plane, with a harmonic mean of 15.5. Their density-of-states mass, that of one band with both spins which would hold as many carriers as all their valleys do, is 9.71 mₑ. At the edge's own wavevector, the next band of its spin lies 1.24 eV lower. Among the states within 0.1 eV of the edge, that vertical distance falls to about 1.01 eV. The other spin's edge lies about 0.29 eV lower.", "The gap of these bands, 1.06 eV, is well under HSE06's, 2.88, so their edges may be other states than the real ones, or have other shapes.", "The remaining notes are on the crystal's structure and ground state.", "The magnetic order is undecided, since the lowest states are too close to rank with confidence.", "Without a U, the gap in r²SCAN of a compound with moments on an open d shell can be several times too narrow."], "on_the_method": {"known_error": "We have no test on magnets or on bands as narrow as its electrons' and holes', whose masses depend strongly on the functional, and whose real carriers often hop as small polarons."}}, "run_times": {"this_property": ["r²SCAN single point with band energies, 4 runs (9 atoms, 240 k-points, spin-polarised): from 14 s (bands at 217 k-points) to 67 s (bands at 320 k-points) on 16 vCPUs, summing to 2.8 min.", "BoltzTraP2, band interpolation and Boltzmann transport (9 atoms, 4 bands, 267 irreducible k-points): 5 s on 4 vCPUs (AMD EPYC).", "Together these used 45 vCPU-minutes."]}}